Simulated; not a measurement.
{"formula": "BaAgRhF6", "space_group": "P312", "property": "Seebeck coefficient against doping and temperature", "of": {"carriers": "electrons"}, "method": {"name": "Boltzmann equation at a constant relaxation time, on HSE06's bands with spin–orbit coupling, as our own script fitted them to its levels and r²SCAN's", "program": "The DFT code and BoltzTraP2 26.3.1", "known_error": "In our only tests with gaps over 1 eV in r²SCAN, on three oxides and TiCoSb, whose gaps reach 2.2 eV, it fell short of all 14 measured coefficients, typically by a third."}, "notes": ["BoltzTraP2 interpolated the bands from 44 k-points that symmetry leaves distinct, and misses further points near the edges by about 1 meV.", "Each mass is that of one parabolic band with as many electrons and the same conductivity or Seebeck coefficient.", "The values without an axis are for grains of all orientations side by side.", "While one sign of carrier conducts, the coefficient depends on how the relaxation time changes with energy, and not on its length. The second set of values has scattering in proportion to the density of states, which in doped crystals missed measurements by more, nearly always falling short, and sometimes had the wrong sign.", "Doping only moves the Fermi level in the static crystal's bands, which is crude at 10²¹ per cm³. Phonon drag and polarons are left out, and whether the crystal can be so doped or so heated isn't calculated.", "The remaining notes are on the crystal's structure and ground state.", "r²SCAN puts Cu's and Ag's filled d levels too high, so such a compound's gap is typically 1 to 2 eV too narrow, and can close."], "caution": "Some of these results are doubtful; see the notes after them.", "values": {"net_doping_per_cm3": [1e+18, 1e+19, 1e+20, 1e+21], "seebeck_coefficient_microvolt_per_K": {"300 K": [-739, -541, -346, -168], "600 K": [-806, -608, -410, -211], "900 K": [-831, -632, -434, -234]}, "seebeck_coefficient_with_scattering_by_density_of_states_microvolt_per_K": {"300 K": [-617, -419, -227, -73], "600 K": [-739, -542, -344, -156], "900 K": [-810, -615, -418, -227]}, "seebeck_coefficient_by_axis_microvolt_per_K": {"a": {"300 K": [-731, -533, -338, -158], "600 K": [-797, -598, -400, -201], "900 K": [-823, -624, -426, -226]}, "c": {"300 K": [-756, -558, -364, -187], "600 K": [-823, -624, -426, -228], "900 K": [-843, -645, -446, -246]}}, "conductivity_over_relaxation_time_1e18_per_ohm_m_s": {"300 K": [0.0057, 0.057, 0.56, 4.8], "600 K": [0.0031, 0.031, 0.31, 2.8], "900 K": [0.0021, 0.021, 0.21, 1.9]}, "conductivity_over_relaxation_time_by_axis_1e18_per_ohm_m_s": {"a": {"300 K": [0.0058, 0.058, 0.57, 4.7], "600 K": [0.003, 0.03, 0.29, 2.6], "900 K": [0.0019, 0.019, 0.19, 1.7]}, "c": {"300 K": [0.0054, 0.054, 0.53, 4.8], "600 K": [0.0035, 0.035, 0.34, 3.2], "900 K": [0.0025, 0.025, 0.24, 2.3]}}, "fermi_level_above_the_conduction_band_bottom_eV": {"300 K": [-0.15, -0.09, -0.03, 0.04], "600 K": [-0.38, -0.26, -0.14, -0.02], "900 K": [-0.63, -0.45, -0.27, -0.08]}, "conductivity_mass_in_electron_masses": {"300 K": [5.0, 5.0, 5.1, 5.9], "600 K": [9.0, 9.0, 9.1, 9.9], "900 K": [14, 14, 14, 15]}, "seebeck_mass_in_electron_masses": {"300 K": [6.7, 6.7, 6.8, 7.2], "600 K": [5.6, 5.6, 5.6, 5.3], "900 K": [4.5, 4.5, 4.5, 4.3]}, "highest_power_factor_over_relaxation_time_1e10_W_per_m_K2_s": {"300 K": 13, "600 K": 13, "900 K": 10}, "doping_at_that_power_factor_per_cm3": {"300 K": 1e+21, "600 K": 1e+21, "900 K": 1e+21}, "seebeck_coefficient_at_that_power_factor_microvolt_per_K": {"300 K": -170, "600 K": -211, "900 K": -234}, "gap_of_these_bands_eV": 4.35}, "structure": {"cell": {"a": 5.883, "c": 5.257}, "sites": [["Ag", "1a", 0, 0, 0], ["Ba", "1d", "1/3", "2/3", 0.5], ["Rh", "1e", "2/3", "1/3", 0], ["F", "6l", 0.389, 0.0548, 0.7859]], "relaxed_in": "r²SCAN", "starting_structure": "a calculated one from the Alexandria database"}, "ground_state": {"method": "r²SCAN", "program": "dft", "energy_above_hull_meV_per_atom": 59, "magnetic_order": "none"}, "notes_on_the_results": {"notes": ["The bands are r²SCAN's, corrected by a fit to HSE06's own levels at 42 k-points. Near the edges the fit misses a point that is left out of it by about 3 meV, on average.", "The bands have a gap of 4.35 eV, against a gap of 2.54 eV in r²SCAN with spin–orbit coupling.", "Within 0.3 eV of their bottom, the conduction bands have minima at a point near k = (0.33, 0.33, 0.1) (2 valleys, in one spin–orbit branch), at a point near k = (0.33, 0.33, 0.06) (2 valleys, in one spin–orbit branch, 0.03 eV higher), at A (one valley, 0.20 eV higher), at a point near k = (0.49, 0.03, 0.26) (6 valleys, in one spin–orbit branch, 0.22 eV higher) and further off at other points. Here k is in the reciprocal axes of the conventional cell. Valleys with a barrier of under 15 meV between them count as one. Where the coupling parts the spins, a valley that is named for a point may lie beside it.", "The highest power factor is sought among the dopings of 10¹⁷ to 10²¹ per cm³ that give the coefficient the carriers' own sign, and leave the Fermi level within 0.5 eV of the gap. At 600 and 900 K it is still rising at one of those limits."]}, "run_times": {"this_property": ["r²SCAN+SOC single point with band energies, 2 runs (9 atoms, 80 k-points): 10 s (bands at 36 k-points) and 23 s (bands at 44 k-points) on 16 vCPUs.", "r²SCAN+SOC single point with band energies, 2 runs (9 atoms, 80 k-points): 21 s (bands at 12 k-points) and 22 s (bands at 10 k-points) on 4 vCPUs (AMD EPYC).", "Gaussian-process model of a hybrid's correction to the bands, 3 runs: 1 to 2 s each on 4 vCPUs (AMD EPYC), summing to 5 s.", "HSE06+SOC single point with band energies, 2 runs (9 atoms, 36 k-points, light settings): 87 s (bands at 18 k-points) and 1.8 min (bands at 14 k-points) on 16 vCPUs (AMD EPYC).", "BoltzTraP2, band interpolation and Boltzmann transport (9 atoms, 18 bands, 44 irreducible k-points): 6 s on 4 vCPUs (AMD EPYC).", "BoltzTraP2, band interpolation and search for valleys (9 atoms, 18 bands, 44 irreducible k-points): 2 s on 4 vCPUs (AMD EPYC).", "Together these used 65 vCPU-minutes."]}}